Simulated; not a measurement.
{"formula": "Ra2PbSe3", "space_group": "Immm", "property": "refractive index and optical absorption", "method": {"name": "r²SCAN with spin–orbit coupling, by independent particles, with the shift that would give HSE06's gap without the coupling, and without excitons, local fields or phonons", "program": "dft", "known_error": "In our tests it missed 15 measured gaps of compounds of Tl, Pb or Bi by 0.4 eV on average, mostly too low, and eight refractive indices were 4% too high."}, "notes": ["Each transition is smeared by 0.1 eV, which limits how well an onset is placed.", "The remaining notes are on the crystal's structure and ground state.", "Nearly all the compounds of Ra from which the hull is built are copies of like elements' compounds, so a missing competing phase is likelier than usual.", "The gap in r²SCAN+rVV10 is typically 20 to 30% too narrow, by our tests.", "With spin–orbit coupling a gap in r²SCAN+rVV10 is usually too narrow, so it needn't be nearer the real one than the gap without."], "structure": {"cell": {"a": 4.65, "b": 6.613, "c": 13.978}, "sites": [["Ra", "4i", 0, 0, 0.3328], ["Pb", "2a", 0, 0, 0], ["Se", "2d", 0.5, 0, 0.5], ["Se", "4j", 0.5, 0, 0.154]], "relaxed_in": "r²SCAN+rVV10", "starting_structure": "a guess, made by putting other elements into another crystal's structure, with its cell estimated from like compounds, by learned potentials and a fit to DFT's volumes"}, "values": {"refractive_index_at_long_wavelengths": 2.66, "electronic_permittivity": 7.07, "refractive_index_at_589_nm": 3.37, "refractive_index_at_589_nm_by_polarisation": {"along a": 3.11, "along b": 3.98, "along c": 2.93}, "birefringence_at_long_wavelengths": 0.185, "birefringence_at_589_nm": 1.044, "abbe_number": null, "onset_of_direct_absorption_at_1_per_μm_eV": 2.17, "onset_above_band_gap_eV": 0.06, "onset_of_direct_absorption_at_10_per_μm_eV": 2.26, "direct_absorption_at_589_nm_per_μm": 0, "efficiency_of_an_ideal_solar_cell_0.5_μm_thick_by_direct_absorption_percent": 18.5}, "ground_state": {"method": "r²SCAN+rVV10", "program": "dft", "energy_above_hull_meV_per_atom": 35, "magnetic_order": "none"}, "notes_on_the_results": {"notes": ["Every transition is moved up by 0.30 eV, which without the coupling would make the least direct gap 2.51 eV, as in HSE06. The coupling narrows r²SCAN's least direct gap by 0.33 eV, to 1.87 eV, which the shift makes 2.17 eV. It narrows r²SCAN's band gap by 0.39 eV, and the same change turns the 2.51 eV in HSE06 into 2.11 eV.", "The polarisations' onsets lie close together: their spread, from where one reaches 1 per μm to where all do, is 0.06 eV.", "Up to 9 eV, the mean ε₂, smoothed by 0.1 eV, has peaks of 6.7 at 2.9 eV, 9.8 at 4.6 eV and 5.0 at 7.5 eV.", "The mean index rises by 0.1112 from 656 to 486 nm, for an Abbe number of 21.4, which doesn't count, since the crystal absorbs at or near those wavelengths.", "Sunlight (AM1.5G) offers 12.3 mA/cm² above the band gap of 2.11 eV, of which a film 500 nm thick on a mirror, with no reflection at its front, absorbs 11.1 by direct transitions. With only the radiative loss of a perfect absorber with that gap, a film's efficiency would be 18.5%.", "Without the coupling, by the same functional and shift, absorption would reach 1 per μm at 2.51 eV, which is at its band gap of 2.51 eV; the spread between polarisations would be 0.60 eV; the index at 589 nm would be 2.91; a film's efficiency would be 12.4%."]}, "run_times": {"this_property": ["r²SCAN single point, 2 runs (6 atoms): 12 s (48 k-points) and 28 s (200 k-points) on 4 vCPUs (Intel Xeon).", "r²SCAN single point with band energies, 3 runs (6 atoms, 48 k-points): from 18 s (bands at 10 k-points) to 37 s (bands at 80 k-points) on 4 vCPUs (Intel Xeon), summing to 80 s.", "HSE06 single point with band energies (6 atoms, 48 k-points, bands at 5 k-points): 26 s on 16 vCPUs (Intel Xeon).", "r²SCAN+SOC single point with band energies (6 atoms, 48 k-points, with a search for the band edges over many further k-points): 2.5 min on 16 vCPUs (Intel Xeon).", "r²SCAN+SOC single point with independent-particle optics (6 atoms, 72 k-points, 4,608-point k-mesh for the optics, 96 empty bands): 32 min on 32 vCPUs (Intel Xeon).", "r²SCAN single point with independent-particle optics (6 atoms, 72 k-points, 4,608-point k-mesh for the optics, 48 empty bands): 4.0 min on 16 vCPUs (Intel Xeon).", "r²SCAN single point with independent-particle optics (6 atoms, 72 k-points, 48 empty bands, k·p interpolation between the k-points): 5.2 min on 4 vCPUs (Intel Xeon).", "Together these used 19 vCPU-hours."]}}